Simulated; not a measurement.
{"formula": "Tl2P2S6", "space_group": "Immm", "property": "band gap", "method": {"name": "HSE06, without phonons or spin–orbit coupling, but for the values that name the coupling", "program": "dft", "known_error": "In our tests on 150 semiconductors to which it gave 1 to 4 eV, HSE06 missed the measured gap by 0.3 eV on average, and was up to about 1 eV too narrow in ionic ones."}, "notes": ["The change that spin–orbit coupling makes to the gap is from HSE06 made self-consistent with it.", "Coordinates of k are in the reciprocal axes of the conventional cell."], "structure": {"cell": {"a": 6.982, "b": 8.075, "c": 9.08}, "sites": [["Tl", "4g", 0, 0.2592, 0], ["P", "4i", 0, 0, 0.3374], ["S", "4h", 0, 0.1927, 0.5], ["S", "8m", 0.2406, 0, 0.2227]], "relaxed_in": "r²SCAN", "starting_structure": "a measured one from the Crystallography Open Database"}, "values": {"band_gap_eV": 2.73, "gap_type": "direct", "valence_top_at": "zone-boundary point k = (0, 0.5, 0.5)", "conduction_bottom_at": "zone-boundary point k = (0, 0.5, 0.5)", "least_direct_gap_eV": 2.73, "band_gap_with_spin_orbit_eV": 2.73, "least_direct_gap_with_spin_orbit_eV": 2.73}, "ground_state": {"method": "r²SCAN", "program": "dft", "energy_above_hull_meV_per_atom": 0, "band_gap_eV": 2.02, "band_gap_with_spin_orbit_eV": 2.02, "magnetic_order": "none"}, "notes_on_the_results": {"notes": ["The valence bands are as high at a point near k = (0, 0.09, 0.43), to within 0.01 eV."]}, "run_times": {"this_property": ["HSE06 single point with band energies, 2 runs (10 atoms): 8 s (16 k-points, bands at 2 k-points) and 23 s (45 k-points, bands at 8 k-points) on 16 vCPUs (AMD EPYC).", "HSE06+SOC single point with band energies (10 atoms, 16 k-points, bands at 2 k-points): 56 s on 16 vCPUs (AMD EPYC).", "Together these used 23 vCPU-minutes."]}}